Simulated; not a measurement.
{"formula": "Ca3SiN3F", "space_group": "C2/c", "property": "Seebeck coefficient against doping and temperature", "of": {"carriers": "electrons"}, "method": {"name": "Boltzmann equation at a constant relaxation time, on r²SCAN's bands with spin–orbit coupling", "program": "The DFT code and BoltzTraP2 26.3.1", "known_error": "In our only tests with gaps over 1 eV in r²SCAN, on three oxides and TiCoSb, whose gaps reach 2.2 eV, it fell short of all 14 measured coefficients, typically by a third. Our checks add no k-points between the lines that a note describes, so a value can occasionally be off by several times what they show, above all where many bands cross near an edge, as in a supercell."}, "notes": ["Each mass is that of one parabolic band with as many electrons and the same conductivity or Seebeck coefficient.", "The values without an axis are for grains of all orientations side by side. In so low a symmetry the axes are the conductivity's principal ones, which are found anew at each doping and temperature.", "While one sign of carrier conducts, the coefficient depends on how the relaxation time changes with energy, and not on its length. The second set of values has scattering in proportion to the density of states, which in doped crystals missed measurements by more, nearly always falling short, and sometimes had the wrong sign.", "Doping only moves the Fermi level in the static crystal's bands, which is crude at 10²¹ per cm³. Phonon drag and polarons are left out, and whether the crystal can be so doped or so heated isn't calculated.", "The remaining notes are on the crystal's structure and ground state.", "The gap in r²SCAN is typically 20 to 30% too narrow, by our tests."], "structure": {"cell": {"a": 5.193, "b": 10.361, "c": 16.271, "beta": 91.38}, "sites": [["Ca", "8f", 0.2343, 0.0131, 0.312], ["Ca", "8f", 0.2355, 0.311, 0.8725], ["Ca", "8f", 0.2433, 0.3954, 0.4757], ["Si", "8f", 0.2357, 0.305, 0.3107], ["N", "4e", 0, 0.23, 0.25], ["N", "4e", 0, 0.7963, 0.25], ["N", "8f", 0.1957, 0.4681, 0.3362], ["N", "8f", 0.2374, 0.293, 0.6023], ["F", "8f", 0.2342, 0.1055, 0.9735]], "relaxed_in": "r²SCAN", "starting_structure": "a guess, made by putting other elements into another crystal's structure, and relaxing or resizing it with learned potentials"}, "values": {"net_doping_per_cm3": [1e+18, 1e+19, 1e+20, 1e+21], "seebeck_coefficient_microvolt_per_K": {"300 K": [-407, -217, -72, -36], "600 K": [-503, -308, -137, -66], "900 K": [-574, -378, -199, -94]}, "seebeck_coefficient_with_scattering_by_density_of_states_microvolt_per_K": {"300 K": [-360, -172, -39, 31], "600 K": [-444, -249, -75, 38], "900 K": [-497, -300, -114, 23]}, "seebeck_coefficient_by_axis_microvolt_per_K": {"best conducting": {"300 K": [-410, -219, -76, -50], "600 K": [-511, -316, -150, -85], "900 K": [-592, -396, -220, -114]}, "second": {"300 K": [-407, -216, -70, null], "600 K": [-499, -304, -130, null], "900 K": [-564, -367, -186, null]}, "third": {"300 K": [-405, -214, -67, -11], "600 K": [-495, -299, -125, -33], "900 K": [-555, -359, -176, -60]}}, "conductivity_over_relaxation_time_1e18_per_ohm_m_s": {"300 K": [0.053, 0.53, 4.8, 24], "600 K": [0.048, 0.48, 4.3, 23], "900 K": [0.041, 0.4, 3.6, 21]}, "conductivity_over_relaxation_time_by_axis_1e18_per_ohm_m_s": {"best conducting": {"300 K": [0.064, 0.64, 6.0, 40], "600 K": [0.061, 0.6, 5.7, 38], "900 K": [0.054, 0.54, 5.0, 36]}, "second": {"300 K": [0.048, 0.48, 4.3, null], "600 K": [0.043, 0.43, 3.8, null], "900 K": [0.035, 0.35, 3.1, null]}, "third": {"300 K": [0.047, 0.46, 4.0, 14], "600 K": [0.041, 0.41, 3.5, 13], "900 K": [0.033, 0.32, 2.8, 12]}}, "fermi_level_above_the_conduction_band_bottom_eV": {"300 K": [-0.06, 0.01, 0.14, 0.4], "600 K": [-0.17, -0.05, 0.11, 0.38], "900 K": [-0.32, -0.14, 0.07, 0.35]}, "conductivity_mass_in_electron_masses": {"300 K": [0.53, 0.54, 0.59, 1.2], "600 K": [0.58, 0.59, 0.65, 1.2], "900 K": [0.69, 0.7, 0.78, 1.3]}, "seebeck_mass_in_electron_masses": {"300 K": [0.51, 0.51, 0.53, 1.2], "600 K": [0.54, 0.54, 0.58, 1.1], "900 K": [0.62, 0.63, 0.69, 1.1]}, "highest_power_factor_over_relaxation_time_1e10_W_per_m_K2_s": {"300 K": 3.2, "600 K": 10, "900 K": 19}, "doping_at_that_power_factor_per_cm3": {"300 K": 1e+21, "600 K": 8e+20, "900 K": 7e+20}, "seebeck_coefficient_at_that_power_factor_microvolt_per_K": {"300 K": -37, "600 K": -71, "900 K": -104}, "with_a_coefficient_of_at_least_100_microvolt_per_K": {"highest_power_factor_over_relaxation_time_1e10_W_per_m_K2_s": {"300 K": 2.9, "600 K": 8.5}, "doping_at_that_power_factor_per_cm3": {"300 K": 3e+19, "600 K": 2e+20}, "seebeck_coefficient_at_that_power_factor_microvolt_per_K": {"300 K": -136, "600 K": -100}}, "gap_of_these_bands_eV": 2.97}, "ground_state": {"method": "r²SCAN", "program": "dft", "energy_above_hull_meV_per_atom": 0, "magnetic_order": "none"}, "notes_on_the_results": {"notes": ["The bands have a gap of 2.97 eV, against a gap of 2.97 eV without spin–orbit coupling.", "The sums count the calculated bands' states within 1.2 eV of the band edges, with BoltzTraP2's limit on the Fermi function's argument (fd._FD_XMAX) set to 60. For the second set, our script finds the mean squared velocity at each energy in bins of 0.005 meV, on up to eight randomly shifted k-meshes.", "BoltzTraP2 interpolated the bands from 639 k-points that symmetry leaves distinct, and misses further points near the edges by about 2 meV. The crystal's lattice planes lie up to 16.3 Å apart, so each k-point near a band edge was put on a line of 16 across the zone, at right angles to those planes. As a check, the sums were repeated with lines of half as many, and with a Fourier series that is smoother from one line to the next, each time with other random shifts. That changes the given tables of Seebeck coefficients and conductivities by 4% or less, with a coefficient's size taken as at least 86 μV/K and at most 500. Any that it changes by over 5%, or doesn't give, is null, as is an axis's coefficient wherever its conductivity is. So is any mass or power factor that rests on one, or itself changes by over 10%, or whose best doping isn't settled.", "The highest power factor is sought among the dopings of 10¹⁷ to 10²¹ per cm³ that give the coefficient the carriers' own sign, and leave the Fermi level within 0.5 eV of the gap. At 300 and 600 K its coefficient is under 100 μV/K in size, so the carriers' own conduction of heat would leave a poor thermoelectric."]}, "run_times": {"this_property": ["r²SCAN+SOC single point with band energies, 3 runs (32 atoms, 24 k-points): from 31 s (bands at 45 k-points) to 2.5 min (bands at 94 k-points) on 16 vCPUs, summing to 4.1 min.", "r²SCAN+SOC single point with band energies, 3 runs (32 atoms, 24 k-points, bands at 168 k-points): 6.4 to 7.5 min each on 16 vCPUs (Intel Xeon), summing to 21 min.", "BoltzTraP2, band interpolation and Boltzmann transport, 3 runs (32 atoms, 25 bands): from 19 s (323 irreducible k-points) to 43 s (639 irreducible k-points) on 4 vCPUs (Intel Xeon), summing to 1.7 min.", "Together these used 6.7 vCPU-hours."]}}